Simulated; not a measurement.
{"formula": "K4Ge(P2S6)2", "space_group": "C2/c", "property": "surface energy and band edges", "of": {"face": "(1 1 -1)", "termination": "S, with half a plane of K at 0.51 Å, S at 0.65 Å, S at 0.79 Å and K at 1.25 Å beneath it as cut"}, "method": {"name": "r²SCAN+rVV10 on a slab, with HSE06 for the band edges that are marked so", "program": "dft", "known_error": "In our tests on ten faces, ionisation energies were on average 0.4 eV off in HSE06 and 0.8 in r²SCAN, and up to 1.1 and 1.7 too low (MgO), and seven faces' affinities 0.3 and 0.4 eV off on average, and up to 0.9 and 1.2; the surface energy is untested."}, "notes": ["The band edges are the crystal's own, and leave out the face's states in the gap.", "The cut isn't flat, but goes round some atoms.", "The cut breaks 15.7 K–S (3.17 to 3.90 Å) bonds per nm², for the two new faces together.", "The slab is bare and stoichiometric. A learned potential (PET-OMat) chose its cut and starting positions, from which r²SCAN+rVV10 relaxed it, with its middle held. A reconstruction may have been missed.", "The remaining notes are on the crystal's structure and ground state.", "The gap in r²SCAN+rVV10 is typically 20 to 30% too narrow, by our tests."], "structure": {"cell": {"a": 11.992, "b": 7.764, "c": 23.176, "beta": 99.81}, "sites": [["K", "8f", 0.0972, 0.0883, 0.1857], ["K", "8f", 0.1845, 0.4766, 0.545], ["Ge", "4e", 0, 0.541, 0.25], ["P", "8f", 0.0963, 0.2844, 0.8748], ["P", "8f", 0.1494, 0.437, 0.3839], ["S", "8f", 0.0409, 0.2999, 0.4199], ["S", "8f", 0.0678, 0.323, 0.6789], ["S", "8f", 0.0789, 0.2067, 0.9532], ["S", "8f", 0.1444, 0.3748, 0.2918], ["S", "8f", 0.1915, 0.1484, 0.8289], ["S", "8f", 0.1906, 0.0686, 0.5777]], "relaxed_in": "r²SCAN+rVV10", "starting_structure": "a measured one from the Crystallography Open Database", "slab": {"atoms": 126, "thickness_A": 19.2, "surface_cell": {"a": 7.14, "b": 23.26, "gamma": 89.0}}}, "values": {"surface_energy_J_per_m2": 0.21, "ionisation_energy_eV": 5.46, "electron_affinity_eV": 3.01, "ionisation_energy_hse06_eV": 5.87, "electron_affinity_hse06_eV": 2.71, "gap_at_face_eV": 2.25, "filled_surface_states_above_valence_top_eV": 0.19, "tensile_surface_stress_averaged_over_directions_N_per_m": 0.0, "outer_atoms_move_out_from_slab_middle_A": {"S": -0.06}}, "ground_state": {"method": "r²SCAN+rVV10", "program": "dft", "energy_above_hull_meV_per_atom": 0, "magnetic_order": "none"}, "run_times": {"this_property": ["The learned potential PET-OMat, first guess at the structure, which DFT may not use (42 atoms): 15 s on 4 vCPUs (AMD EPYC).", "The learned potential PET-OMat, screening and relaxations of candidate slabs, 4 runs: from 2.1 min (at most 128 atoms, 1 face) to 14 min (at most 128 atoms, 13 faces) on 16 vCPUs (AMD EPYC), summing to 28 min.", "r²SCAN+rVV10 relaxation in a fixed cell, 6 runs (cell with vacuum): from 42 s (42 atoms, 9 k-points, 7 steps) to 1.9 min (126 atoms, 3 k-points, 7 steps) on 16 vCPUs (AMD EPYC), summing to 7.0 min.", "r²SCAN+rVV10 single point, 12 runs: from 9 s (42 atoms, 12 k-points) to 55 s (126 atoms, 3 k-points, cell with vacuum) on 16 vCPUs (AMD EPYC), summing to 4.9 min.", "r²SCAN+rVV10 single point with band energies, 5 runs: from 11 s (42 atoms, 9 k-points, bands at 1 k-point) to 2.2 min (126 atoms, 3 k-points, bands at 11 k-points, cell with vacuum) on 16 vCPUs (AMD EPYC), summing to 5.7 min.", "HSE06 single point with band energies (42 atoms, 9 k-points, bands at 2 k-points): 40 s on 32 vCPUs (AMD EPYC).", "HSE06 single point, 3 runs (cell with vacuum): from 53 s (42 atoms, 4 k-points) to 3.2 min (84 atoms, 2 k-points) on 16 vCPUs (AMD EPYC), summing to 6.5 min.", "Together these used 14 vCPU-hours.", "These runs were for 3 cuts of its faces together."]}}